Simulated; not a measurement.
{"formula": "CaGa2TeO6", "space_group": "C2/c", "property": "electronic permittivity and Born charges", "method": {"name": "HSE06 perturbation theory, with the ions held, on the structure from r²SCAN", "program": "dft", "known_error": "In our tests of HSE06 on 19 crystals without moments, the electronic permittivity was typically 2% from the measured one, and at worst 35% too low."}, "notes": ["The indices and the reflectance, at normal incidence, hold well below the gap and above the vibrations, and the polarisability is by Clausius and Mossotti's relation. A single permittivity is a mean over directions, and the single index and the reflectance follow from the mean electronic permittivity. The principal indices are listed lowest first, and the birefringence is their spread.", "Tensors have x along a and y in the plane of a and b, and a Born tensor is that of the atom at its site's listed position, with a row for each direction of the field. An element's sites are numbered in the structure's order.", "The values leave out spin–orbit coupling.", "The remaining notes are on the crystal's structure and ground state.", "The gap in r²SCAN is typically 20 to 30% too narrow, by our tests."], "caution": "Some of these results are doubtful; see the notes after them.", "structure": {"cell": {"a": 10.372, "b": 9.229, "c": 5.845, "beta": 105.66}, "sites": [["Ca", "4e", 0, 0.0985, 0.25], ["Ga", "8f", 0.208, 0.4092, 0.2448], ["Te", "4e", 0, 0.7189, 0.25], ["O", "8f", 0.1032, 0.1244, 0.6601], ["O", "8f", 0.1189, 0.2503, 0.09], ["O", "8f", 0.1766, 0.4393, 0.5343]], "relaxed_in": "r²SCAN", "starting_structure": "a calculated one from the Alexandria database"}, "values": {"electronic_permittivity": 3.65, "refractive_index": 1.91, "principal_refractive_indices": [1.848, 1.909, 1.976], "birefringence": 0.128, "reflectance_below_the_gap": 0.098, "electronic_polarisability_Å3_per_formula_unit": 15.1, "electronic_permittivity_tensor": [[3.65, 0, -0.04], [0, 3.41, 0], [-0.04, 0, 3.9]], "born_charges_e": [{"site": "Ca", "mean": 2.44, "tensor": [[2.09, 0, -0.18], [0, 2.62, 0], [-0.3, 0, 2.62]]}, {"site": "Ga", "mean": 3.0, "tensor": [[3.08, -0.02, 0.12], [-0.41, 2.71, -0.01], [0.08, 0.32, 3.2]]}, {"site": "Te", "mean": 4.41, "tensor": [[3.98, 0, 0.23], [0, 3.61, 0], [0.52, 0, 5.62]]}, {"site": "O1", "mean": -2.12, "tensor": [[-2.6, 1.02, 0.03], [0.63, -2.11, -0.12], [-0.05, -0.29, -1.65]]}, {"site": "O2", "mean": -2.16, "tensor": [[-1.56, -0.26, -0.71], [-0.36, -1.78, -0.14], [-0.61, 0.19, -3.14]]}, {"site": "O3", "mean": -2.14, "tensor": [[-1.95, -0.05, 0.53], [-0.04, -1.94, -0.29], [0.47, -0.22, -2.54]]}]}, "ground_state": {"method": "r²SCAN", "program": "dft", "energy_above_hull_meV_per_atom": 84, "magnetic_order": "none"}, "notes_on_the_results": {"notes": ["The structure's stability wasn't tested in HSE06. In r²SCAN a vibration at Γ is imaginary, at 64i cm⁻¹."]}, "run_times": {"this_property": ["HSE06 single point (20 atoms, 12 k-points): 14 s on 16 vCPUs (Intel Xeon).", "HSE06 DFPT permittivity and Born charges with their ground state (20 atoms, 12 k-points, further k-points of its own for the field's response): 1.8 min on 16 vCPUs (Intel Xeon).", "Together these used 33 vCPU-minutes."]}}